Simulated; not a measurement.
{"step": "Rh(CH3CH(CH2)CH3)* → Rh* + CH3CH(CH2)CH3*", "abbreviations": {"CH3CH(CH2)CH3": "isobutyl, C4H9"}, "face": "RhAl(110)", "about": "Part of a network of reactions for the thermal atomic layer deposition of RhAl on itself. The slab was cut from the crystal at rev-vdW-DF2's lattice (a = 2.990 Å), and is 6.4 Å thick, with its lowest 50% of atoms held and Al and Rh outermost. In rev-vdW-DF2 it had the lowest surface energy of 8 endings of 5 low-index faces that aren't polar, each in its smallest cell, at chemical potentials midway between those of the film's equilibria with its two neighbouring solids. In rev-vdW-DF2's tests of this slab with Cl, CO and an adatom, a finer k-mesh than the energies' moved an energy of adsorption by up to 0.04 eV (2.3%), a wider cell (where the site was the same) by 0.009 eV (0.5%), and more held layers by 0.06 eV (3.7%), where the percentages are of those energies' mean size.", "method": "Plane-wave PAW DFT in our DFT code. rev-vdW-DF2 made the structures and vibrations, from starts that learned potentials proposed, and r²SCAN+rVV10, optB88-vdW and RPBE are single points on those structures. optB88-vdW is close kin to rev-vdW-DF2, so their agreement shows little, and RPBE has no dispersion, so it binds large fragments too weakly. A star marks what is adsorbed. Each fragment is alone in its cell on a clean face, where a film that grows is crowded and rough. Energies are electronic, with no zero-point energy unless they say so. The slab is Al32Rh32, with its lowest 32 atoms held, in a cell of 1.01 nm² by 25 Å, with a dipole correction. Its k-mesh is 2×2 shifted for structures and 3×3 for energies, which are extrapolated from a Gaussian smearing of 0.2 eV. Each energy had a search for lower electronic states. rev-vdW-DF2's also tested for a magnet, and the other methods have spin only where it found one. Wavenumbers are with the slab held still, so by the reduced mass the stretch of a bond to one of its atoms is too low, by up to about half where that atom is much the lighter. Reactants and products are each at their lowest found, and apart, from runs that aren't among those timed here. Atoms count as bonded within 1.22 times the sum of their covalent radii plus 0.1 Å, and hollows of different stacking aren't told apart.", "search": "The learned potential PET-MAD began 18 scans and 40 guesses with the bonds half made, and refined the lowest, which it also tried at 24 other places. Another learned potential climbed from 32 copies of the lowest tops. DFT tried 2 of the lowest paths, and a lower one may exist. Moves between sites and conformers are taken to be faster than the step. One calculator jumped between all these structures, which is the likely cause of any warning on its trajectory's energy.", "known_errors": ["Against 15 barriers of small molecules on Ru, Rh, Ir and NiAl, derived from measurements (three are those of functionals that match molecular beams, one of them RPBE), the mean absolute error was 0.41 eV (46% of the mean size) in rev-vdW-DF2, 0.50 (55%) in r²SCAN+rVV10, 0.35 (39%) in optB88-vdW and 0.16 (18%) in RPBE. On average rev-vdW-DF2 put the 7 from the gas 0.56 eV (77%) too low, the 5 splittings on the surface 0.29 eV (31%) too low and the 3 recombinations 0.28 eV (22%) too high. In rev-vdW-DF2, 29 differences between them of over 0.2 eV (0.87 on average) were 58% off, and 86% had the right sign. So rev-vdW-DF2 missed our pass mark (0.2 eV and 25%, with differences under 50% off and 85% right in sign). RPBE met it. Trends between faces are barely tested. No measured case had a halogen, a precursor or a large ligand, or was on Mo or a silicide.", "In all 26 whole reactions that were checked against tabulated enthalpies (of metal halides, carbonyls and RuO₄), all four methods put the way from the gaseous precursor to the film too far uphill, by a mean 1.6 to 1.9 eV a molecule (47% to 57% of the mean size). Their spread doesn't show this error, and how it's shared among the steps is unknown.", "A random 162 steps were searched again on PET-MAD alone, about three times as hard and from another seed. In rev-vdW-DF2 its top was over 0.1 eV lower (about 14% of a typical barrier) in 24, and that much higher in 11. Only 10 of the lower ones were converged saddles that lead to the products, and those were at most 0.5 eV lower.", "As a test of the program alone, VASP made r²SCAN+rVV10 single points on the same structures for 1099 steps of smaller fragments without spin. Its barriers differed from our DFT code's by a mean 0.004 eV (0.6% of their mean size), and by at most 0.03."], "outcome": "The top is a saddle that was converged on DFT's forces, with a negative curvature along its mode. DFT relaxations from its two sides gave the structures before and after it. Those could stop at 0.05 eV/Å, so either may be a shelf and no true minimum.", "top_above_the_reactants_eV": {"rev-vdW-DF2": 0.89, "r²SCAN+rVV10": 0.91, "optB88-vdW": 0.79, "RPBE": 1.08, "range": "0.29 eV, 32% of their mean size (0.12 eV without RPBE)"}, "reaction_energy_eV": {"rev-vdW-DF2": 0.44, "r²SCAN+rVV10": 0.51, "optB88-vdW": 0.4, "RPBE": 0.51, "range": "0.11 eV, 24% of their mean size (0.11 eV without RPBE)", "signs": "agree"}, "rates": {"about": "By transition-state theory, at kT/h over the highest in free energy of the top and the two sides, with no tunnelling, diffusion or count of equivalent paths. Where two fragments meet, a constant is per site, and is to be multiplied by both coverages. The adsorbate's atoms vibrate harmonically on a rigid slab, with imaginary modes and those under 50 cm⁻¹ raised to that, which understates the entropy of what is loosely bound.", "°C": [200, 300, 400], "forward": {"rev-vdW-DF2_zero_point_change_to_the_top_eV": -0.02, "rev-vdW-DF2_prefactor_over_the_top_at_300_°C_per_s": "2.0e+12", "log10_rate_constant_per_s": {"rev-vdW-DF2": [3.0, 4.6, 5.8], "r²SCAN+rVV10": [2.7, 4.4, 5.6], "optB88-vdW": [4.0, 5.5, 6.5], "RPBE": [1.0, 3.0, 4.4], "range": [3.0, 2.5, 2.1], "range_without_RPBE": [1.3, 1.1, 0.9]}}, "backward": {"rev-vdW-DF2_zero_point_change_to_the_top_eV": -0.04, "rev-vdW-DF2_prefactor_over_the_top_at_300_°C_per_s": "2.4e+12", "log10_rate_constant_per_s": {"rev-vdW-DF2": [8.1, 8.8, 9.4], "r²SCAN+rVV10": [8.5, 9.2, 9.7], "optB88-vdW": [8.6, 9.3, 9.7], "RPBE": [6.8, 7.8, 8.5], "range": [1.8, 1.5, 1.2], "range_without_RPBE": [0.5, 0.5, 0.3]}}}, "in_rev-vdW-DF2": {"apart": {"Rh(CH3CH(CH2)CH3)*": "Rh to 2 Al and 2 Rh", "Rh*": "Rh to 2 Al and 2 Rh", "CH3CH(CH2)CH3*": "C to 1 Rh"}, "along_the_path": {"before": {"eV_against_the_top_on_the_structures_mesh": -0.43, "parting_Rh1–C2_Å": 2.37, "bonded": "Rh to 2 Al and 2 Rh; C to 1 Rh"}, "top": {"eV_against_the_top_on_the_structures_mesh": 0.0, "parting_Rh1–C2_Å": 3.98, "bonded": "Rh to 2 Al and 2 Rh; C to 1 Al"}, "after": {"eV_against_the_top_on_the_structures_mesh": -0.25, "parting_Rh1–C2_Å": 5.02, "bonded": "Rh to 2 Al and 2 Rh; C to 1 Al and 1 Rh"}}, "at_the_top": {"bonds_to_the_slab_Å": {"Rh1–Al(s)": [2.32, 2.33], "Rh1–Rh(s)": [2.72, 2.79], "C2–Al(s)": [2.1]}, "own_bonds_Å": {"C2–C5": 1.54, "C5–C7": 1.52, "C5–C11": 1.53}, "bader_charge_e": -1.59, "bader_charges_e": {"Rh1": -1.02, "C2": -0.57, "C5": 0.08, "C7": 0.01, "C11": 0.02}, "work_function_eV": {"clean": 5.05, "with_it": 4.3}, "d_band_centre_of_the_bonded_atoms_when_clean_eV": -1.61, "largest_move_of_a_slab_atom_Å": 0.17, "wavenumbers_cm-1": "33i 41 63 78 93 139 144 183 216 289 319 365 383 484 530 778 871 928 932 989 995 1077 1146 1166 1239 1285 1302 1347 1358 1362 1412 1417 1437 2582 2827 2848 2890 2916 2952 2965 3002 3005", "structure_Å": "Rh1 0.00 0.00 1.60; C2 2.31 -3.20 2.18; H3 1.64 -2.32 2.28; H4 1.67 -4.06 2.44; C5 3.48 -3.07 3.18; H6 3.06 -3.36 4.17; C7 4.62 -4.04 2.90; H8 5.40 -4.01 3.67; H9 4.27 -5.08 2.78; H10 5.13 -3.75 1.94; C11 4.00 -1.65 3.32; H12 3.18 -0.92 3.48; H13 4.55 -1.33 2.41; H14 4.71 -1.56 4.16; Al(s) 1.02 1.29 -0.04; Al(s) -0.88 -1.36 -0.06; Rh(s) -1.68 1.20 -0.16; Rh(s) 1.78 -1.24 -0.14; Al(s) 2.65 -3.69 0.17"}}, "run_times": ["a search for a fragment's poses with the learned potential PET-MAD (78 atoms): 540 s on 16 vCPUs (Intel Xeon).", "a search for a step's saddles with the learned potential PET-MAD (78 atoms): 1,337 s on 16 vCPUs (Intel Xeon).", "rev-vdW-DF2 search for a saddle and its ends in our DFT code, with the learned potential PET-MAD choosing the steps, 2 runs (78 atoms): 579 to 1,377 s each on 16 vCPUs (AMD EPYC, Intel Xeon).", "rev-vdW-DF2 relaxation of a slab in our DFT code (64 atoms): 21 s on 16 vCPUs (AMD EPYC).", "rev-vdW-DF2 single point on a slab in our DFT code, with a search for lower electronic states, 3 runs (64 to 78 atoms): 12 to 230 s each on 16 vCPUs (AMD EPYC).", "r²SCAN+rVV10 single point on a slab in our DFT code, with a search for lower electronic states, 2 runs (64 to 78 atoms): 72 to 149 s each on 16 vCPUs (AMD EPYC).", "optB88-vdW single point on a slab in our DFT code, with a search for lower electronic states, 2 runs (64 to 78 atoms): 21 to 157 s each on 16 vCPUs (AMD EPYC, Intel Xeon).", "RPBE single point on a slab in our DFT code, with a search for lower electronic states, 2 runs (64 to 78 atoms): 18 to 25 s each on 16 vCPUs (AMD EPYC).", "searches for saddles and their ends with a learned potential, and not DFT (78 atoms): 20 s on one shared H100.", "rev-vdW-DF2 force constants of an adsorbate by finite differences in our DFT code, 3 runs (78 atoms): 326 to 579 s each on 16 vCPUs (AMD EPYC, Intel Xeon)."]}